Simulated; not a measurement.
{"formula": "HfNi7P2", "space_group": "I4/mmm", "property": "optical response and colour of a metal", "method": {"name": "r²SCAN", "program": "dft", "known_error": "In our tests on 21 metals, its reflectance near 633 nm missed the measured one by 4 percentage points in the median, but by 19 to 28 in copper, TiN and AuAl₂, and in an earlier test by 38 in VN."}, "notes": ["The spectrum is that of independent particles, without local fields or spin–orbit coupling. The free electrons' damping isn't calculated, but taken as 0.1 eV. The transitions between bands are smeared by 0.1 eV, and their lifetimes, which would smooth peaks and dips, are left out.", "A reflectance is a flat surface's at normal incidence, and the colour is that of its mirror reflection in daylight. They and ε are means over polarisations. The film is free-standing and has that mean ε, and the sunlight is AM1.5G. The sphere is far smaller than the wavelength, and a value for a range is a mean over photon energy.", "The lowest plasmon is taken as the first energy at which ε₁ rises through zero with an ε₂ under 2, or under 5 if that zero is sharp. The strongest peak of energy loss can lie far higher. Over 8 eV ε₁ often grazes zero, so the plasmon can be many eV wide, and another zero could have counted. Its energy hasn't been tested against measurement."], "values": {"unscreened_plasma_energy_of_free_electrons_eV": 3.64, "least_unscreened_plasma_energy_over_polarisations_eV": 2.5, "polarisation_of_plasmon_and_onset": "across c", "lowest_plasmon_eV": 8.41, "interband_onset_eV": null, "reflectance_percent": {"450 nm": 50, "550 nm": 56, "633 nm": 58, "650 nm": 58}, "permittivity_at_633_nm": {"ε1": -3.6, "ε2": 26}, "interband_ε2": {"0.5 eV": 27, "0.75 eV": 26, "1 eV": 24, "1.25 eV": 25, "1.5 eV": 34, "2 eV": 24, "3 eV": 15, "5 eV": 8.3}, "plasmonic_quality_−ε1/ε2_at_633_nm": 0.14, "colour_CIELAB": {"L*": 79, "a*": -2, "b*": 5, "C*": 5}, "sunlight_absorbed_by_an_opaque_piece_percent": 43, "daylight_through_a_10_nm_film_percent": 21, "width_of_hyperbolic_range_eV": 0.0, "absorption_of_a_small_sphere_in_water_um2_per_um3": {"400 to 700 nm": 14, "700 to 1350 nm": 4.1}, "mean_interband_ε2_from_800_to_2500_nm": 26}, "structure": {"cell": {"a": 3.679, "c": 17.849}, "sites": [["Hf", "2a", 0, 0, 0], ["Ni", "2b", 0, 0, 0.5], ["Ni", "4d", 0, 0.5, 0.25], ["Ni", "8g", 0, 0.5, 0.1061], ["P", "4e", 0, 0, 0.3227]], "relaxed_in": "r²SCAN", "starting_structure": "a calculated one from the Alexandria database"}, "ground_state": {"method": "r²SCAN", "program": "dft", "energy_above_hull_meV_per_atom": 44, "magnetic_order": "none"}, "notes_on_the_results": {"notes": ["The free electrons' plasma energy is 3.64 eV (4.1 across c and 2.5 along c). The plasmon is given for light polarised across c, where the crystal conducts best. That polarisation's ε₁ first rises through zero at 0.96 eV, but with an ε₂ of 25 that is too damped to count as a plasmon. The lowest zero that is sharp, or has little loss, is the plasmon at 8.41 eV.", "Up to 8 eV, the mean ε₂ of the transitions between bands has local peaks of 33 at 1.6 eV and 6.5 at 6.2 eV. For light polarised across c, the ε₂ of the transitions between bands is already over 1 at 0.3 eV, the lowest energy that is looked at, so no onset is given. A clear window, in which it stays under 1 just above the plasmon, is looked for only where the plasmon lies under 5 eV.", "At 633 nm, by axis, ε is 1.2 + 18i across c and −13 + 40i along c. Depending on the polarisation, it reflects 51% across c and 70% along c, a contrast of 19 points.", "The absorption of a small sphere of it in water has no strong, clear peak between 0.5 and 5 eV, but rises to 63 μm² per μm³ by 5 eV. The sphere's plasmon needs ε₁ near −3.5 and a small ε₂.", "From 3.35 eV to 4.39 eV, ε₁ is negative for one polarisation and positive for another, and that is the widest of several such stretches. But to count as hyperbolic it has to be larger in size than ε₂ in both, and no such range is 0.05 eV wide. Within that stretch it comes nearest at 3.72 eV, where ε is −1.4 + 12i across c and 0.95 + 11i along c."]}, "run_times": {"this_property": ["r²SCAN single point with independent-particle optics (10 atoms, 576 k-points, 163 bands, k·p interpolation between the k-points): 2.2 min on 4 vCPUs (AMD EPYC)."]}}